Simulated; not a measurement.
{"formula": "C2H6AuO2PS2", "space_group": "P-1", "property": "spin–orbit splittings at the band edges", "method": {"name": "r²SCAN with spin–orbit coupling", "program": "dft", "known_error": "In our tests on 11 semiconductors with no atom heavier than tellurium, r²SCAN's split-off energies were typically 5% under the measured ones (in Carrier and Wei, arXiv:cond-mat/0403409), while its gaps are usually too narrow, and its spin splittings have had only one test against measurement (Sakano et al., arXiv:1205.3005)."}, "notes": ["The bands, and so the gap, were made self-consistent with spin–orbit coupling, with no atom moved.", "The crystal has an inversion, which with time reversal keeps every level twofold, so no band's spins are split.", "Coordinates of k are in the reciprocal axes of the conventional cell.", "The remaining notes are on the crystal's structure and ground state.", "In a crystal of molecules, the gap in r²SCAN+rVV10 was typically 35 to 45% narrower than by G₀W₀ in our tests.", "With spin–orbit coupling a gap in r²SCAN+rVV10 is usually too narrow, so it needn't be nearer the real one than the gap without."], "structure": {"cell": {"a": 6.832, "b": 9.405, "c": 12.305, "alpha": 106.75, "beta": 98.41, "gamma": 104.28}, "sites": [["Au", "2i", 0.0096, 0.0202, 0.1345], ["Au", "2i", 0.0623, 0.9881, 0.6287], ["H", "2i", 0.0309, 0.5588, 0.1846], ["H", "2i", 0.1293, 0.4181, 0.2284], ["H", "2i", 0.2786, 0.5424, 0.1643], ["H", "2i", 0.227, 0.6882, 0.4061], ["H", "2i", 0.2878, 0.6142, 0.6137], ["H", "2i", 0.3027, 0.8949, 0.4703], ["H", "2i", 0.3532, 0.5768, 0.7466], ["H", "2i", 0.3744, 0.8096, 0.3384], ["H", "2i", 0.3796, 0.3904, 0.0004], ["H", "2i", 0.3854, 0.2029, 0.917], ["H", "2i", 0.4013, 0.2499, 0.0698], ["H", "2i", 0.5462, 0.7009, 0.7023], ["C", "2i", 0.1228, 0.4788, 0.1652], ["C", "2i", 0.3472, 0.7969, 0.4207], ["C", "2i", 0.4098, 0.5985, 0.6728], ["C", "2i", 0.4433, 0.2958, 0.0015], ["P", "2i", 0.1911, 0.7512, 0.9832], ["P", "2i", 0.3221, 0.2974, 0.5618], ["O", "2i", 0.0342, 0.3665, 0.0483], ["O", "2i", 0.3334, 0.6398, 0.9759], ["O", "2i", 0.4759, 0.4694, 0.6115], ["O", "2i", 0.4622, 0.1996, 0.5071], ["S", "2i", 0.0963, 0.2788, 0.4293], ["S", "2i", 0.2371, 0.251, 0.7022], ["S", "2i", 0.2409, 0.8539, 0.8627], ["S", "2i", 0.2497, 0.8888, 0.1505]], "relaxed_in": "r²SCAN+rVV10", "starting_structure": "a measured one from the Crystallography Open Database"}, "values": {"r²SCAN_gap_without_the_coupling_eV": 2.73, "r²SCAN_gap_with_the_coupling_eV": 2.55, "valence_top_at": "zone-boundary point k = (0.5, 0, 0)", "conduction_bottom_at": "near k = (0.33, 0.25, 0.02)", "valence_spin_splitting_meV": 0, "valence_spin_splitting_coefficient_α_eV_Å": 0, "conduction_spin_splitting_meV": 0, "conduction_spin_splitting_coefficient_α_eV_Å": 0}, "ground_state": {"method": "r²SCAN+rVV10", "program": "dft", "energy_above_hull_meV_per_atom": 133, "magnetic_order": "none"}, "notes_on_the_results": {"notes": ["Without the coupling, neither edge is a threefold level that lies clear of the other bands, so no split-off energy is given.", "The remaining notes are on the crystal's structure and ground state.", "Its volume ends 5% smaller than in the measured structure from which it began. The calculation leaves out thermal and zero-point expansion."]}, "run_times": {"this_property": ["r²SCAN single point, 2 runs (56 atoms): 17 s (18 k-points) and 35 s (72 k-points) on 16 vCPUs (Intel Xeon).", "r²SCAN single point with band energies, 3 runs (56 atoms, 18 k-points): from 42 s (bands at 60 k-points) to 52 s (bands at 87 k-points) on 16 vCPUs (Intel Xeon), summing to 2.4 min.", "r²SCAN+SOC single point with band energies (56 atoms, 18 k-points, with a search for the band edges over many further k-points): 25 s on 16 vCPUs (AMD EPYC).", "Together these used 58 vCPU-minutes."]}}